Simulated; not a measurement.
{"material": "amorphous Si₅₉Sr₃₅Al₆ oxide", "family": "silicate, aluminate and oxynitride glasses", "design": {"Al": 6, "Mg": 0, "Sr": 35, "La": 0, "Y": 0, "Sc": 0, "Ta": 0, "Ti": 0, "nitrogen": 0}, "nominal_atomic_percent": {"Si": 22.52, "Sr": 13.36, "Al": 2.29, "O": 61.83}, "method": "A learned potential (a NEP fitted to r²SCAN) cooled 16 melts of about 400 atoms from 3790 K at 7 K/ps in LAMMPS. Anions were kept from pairing in the melts, and any percentage of N in the name is of the anions. The densities and neighbours are the potential's, at 300 K, over the 16 that stayed amorphous. The mean coordination counts the anions around a cation, which lie within 2.4 Å of Al, 2.1 Å of Si and 3.3 Å of Sr. The neighbours are counted in the same way. The rest are means over small cells, which the potential quenched faster. r²SCAN in the DFT code relaxed the atoms without spin, in a cell whose volume the potential had set, and HSE06 was run on the result. A gap lies between a cell's highest filled and lowest empty levels at Γ, so tail and defect states count. The formation energy is from the elements' crystals and O₂ and N₂ molecules, with no correction. The quench is many orders of magnitude faster than any real melt's, and the glass has no hydrogen or pores, so a deposited film may be denser or lighter. This composition may crystallise or unmix when it is really melted.", "check_against_measurements": {"summary": "This method's density was compared with 56 measurements on bulk silicate, aluminate and oxynitride glasses, of which 23 were new after the potential's last refit. It was 4% low on average and 11% low at worst, in the only glass with Ta, and a change between two glasses was off by 3.7% (root mean square). Only one glass had Ti, and every one with nitrogen also had Mg, Sr, Sc, Y or La. The number density is the same quantity over the known mean mass, so it has the same errors. No deposited film was compared, and nor was any gap, formation energy or coordination number.", "properties": {"density": {"bar": "met", "least_change_taken_as_resolved": "8%"}, "number density": {"bar": "met", "least_change_taken_as_resolved": "8%"}}}, "density_g_per_cm3": {"mean": 3.175, "standard_error": 0.008}, "atoms_per_nm3": {"mean": 66.991, "standard_error": 0.186}, "mean_coordination": {"mean": 5.016, "standard_error": 0.011}, "formation_energy_ev_per_atom": {"mean": -3.088, "standard_error": 0.006}, "r2scan_gap_ev": {"mean": 4.204, "standard_error": 0.088}, "hse06_gap_ev": {"mean": 5.252, "standard_error": 0.09}, "each_glass_density_g_per_cm3": [3.179, 3.207, 3.119, 3.211, 3.182, 3.131, 3.189, 3.147, 3.205, 3.21, 3.181, 3.163, 3.177, 3.208, 3.137, 3.147], "neighbours": {"Al": {"O": {"number": 4.075, "distance_angstrom": 1.769}}, "Si": {"O": {"number": 4.003, "distance_angstrom": 1.635}}, "Sr": {"O": {"number": 6.883, "distance_angstrom": 2.679}}}, "small_cells": {"asked": 6, "relaxed": 6, "with_hse06": 6, "whose_relaxation_ended_early": 0, "with_crystalline_order": 0}, "run_times": ["a learned potential's quench at 7 K/ps in LAMMPS, 4 melts to a run, 4 runs (398 to 401 atoms): 3,594 to 3,720 s each on 4 vCPUs (AMD EPYC).", "a learned potential's quench of 6 small cells in LAMMPS (81 atoms): 178 s on 4 vCPUs (AMD EPYC).", "r²SCAN relaxation, 6 runs (79 to 81 atoms): 24 to 103 s each on 16 vCPUs (AMD EPYC, Intel Xeon).", "r²SCAN single point, 6 runs (79 to 81 atoms): 6 to 18 s each on 16 vCPUs (AMD EPYC).", "HSE06 single point, 6 runs (79 to 81 atoms): 14 to 40 s each on 16 vCPUs (AMD EPYC, Intel Xeon)."]}